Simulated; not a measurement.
{"formula": "Bi2Ga4O9", "space_group": "Pbam", "property": "vacancy", "of": {"defect": "Bi vacancy", "charge": 0}, "method": {"name": "r²SCAN supercell, relaxed in a fixed cell", "program": "dft", "known_error": "In 25 pure metals the vacancy's energy was 0.3 eV from the measured one on average and up to 1.1 eV off, and five vacancies other than O's in compounds with a gap were 0.2 to 1.1 eV too low; no alloy or metallic compound was checked, and of magnetic compounds only two oxides, whose O vacancies were 0.3 and 0.9 eV too high."}, "notes": ["It is in a supercell of 120 atoms that repeats every 11.8 Å.", "In the compound the chemical potential of Bi is at most its element's, and wherever it is lower, the vacancy costs less by as much.", "Only the neutral defect was calculated, though in a crystal with a gap a charged one may cost less.", "The values leave out spin–orbit coupling.", "The remaining notes are on the crystal's structure and ground state.", "With spin–orbit coupling a gap in r²SCAN is usually too narrow, so it needn't be nearer the real one than the gap without."], "caution": "Some of these results are doubtful; see the notes after them.", "structure": {"cell": {"a": 7.965, "b": 8.311, "c": 5.906}, "sites": [["Bi", "4g", 0.1748, 0.3297, 0], ["Ga", "4e", 0, 0, 0.2582], ["Ga", "4h", 0.1492, 0.6632, 0.5], ["O", "2d", 0, 0.5, 0.5], ["O", "4g", 0.1473, 0.0685, 0], ["O", "4h", 0.1321, 0.0927, 0.5], ["O", "8i", 0.1301, 0.7929, 0.2433]], "relaxed_in": "r²SCAN", "starting_structure": "a calculated one from the Materials Project"}, "values": {"formation_energy_with_its_atom_put_in_its_element_eV": 6.61, "the_same_with_no_atom_moved_eV": 8.84, "element_as": "rhombohedral Bi (space group R-3m)", "change_of_net_moment_muB": 1.0}, "ground_state": {"method": "r²SCAN", "program": "dft", "energy_above_hull_meV_per_atom": 0, "magnetic_order": "none"}, "notes_on_the_results": {"notes": ["Relaxing moves the nearest atoms: 4 O by between 0.48 Å inwards and 0.56 Å outwards. That counts only the distance from the site, and the whole move is up to 1.05 Å. The distances that shorten by 0.4 Å or more, to under 3.6 Å, are 1 O–O from 2.95 to 1.33 Å, 1 Bi–O from 3.00 to 2.39 Å, 1 Bi–O from 3.56 to 2.94 Å, 5 Bi–O from 3.56 to 3.14 Å, 1 Ga–O from 3.46 to 2.78 Å, 1 Bi–O from 4.12 to 3.43 Å and 2 more, which may include new bonds.", "The crystal's gap in r²SCAN is 3.43 eV, and the vacancy leaves 1.0 electrons in it, about 0.3 eV above the valence band, and 1.0 empty states in it, about 1.4 eV above the valence band. Further filled levels lie up to about 0.3 eV above the valence band.", "Many real oxides, nitrides and halides trap a hole on one or two anions beside a cation's vacancy, and a functional without exact exchange tends to spread it. So such a vacancy's empty levels may lie much deeper in the gap, and nothing here shows that it is a shallow acceptor.", "The vacancy is set against the supercell relaxed without it, which lies 0.02 eV under the undistorted crystal. A learned potential (PET-OMat) finds the crystal itself ready to distort, as DFT does, so DFT started from the undistorted crystal. There was no general search for other minima, and one may be lower. Three further starting structures for DFT had a new bond between two of the vacancy's anions. One of those gave the lowest form. Its lead over the other forms may include the crystal's own gain. Also relaxed: the same site from the undistorted crystal, 0.56 eV higher (its largest move is O's 1.79 Å and its shortest new contact is Bi–O at 2.08 Å); the same site from a starting structure with bonded anions, 1.07 eV higher (its largest move is O's 2.08 Å, its shortest new contact is O–O at 1.33 Å and its highest filled level lies about 0.3 eV above the valence band); the same site from a starting structure with bonded anions, 1.63 eV higher (its largest move is O's 0.78 Å, its shortest new contact is O–O at 1.32 Å and its highest filled level lies about 0.7 eV above the valence band).", "The remaining notes are on the crystal's structure and ground state.", "The crystal's relaxation began in space group Pnma with 60 atoms in the primitive cell, and ended within 0.03 Å of the higher symmetry of space group Pbam.", "The ground state's band edges weren't searched for again with spin–orbit coupling, so its gap with that may be too wide.", "Without spin–orbit coupling, a wide gap in r²SCAN of an oxide of Bi is typically within about 10% of the measured edge of absorption."]}, "run_times": {"this_property": ["The learned potential PET-OMat, relaxations of a supercell with a vacancy (119 atoms, 1 defect position): 79 s on 16 vCPUs (Intel Xeon).", "r²SCAN relaxation in a fixed cell, 9 runs (4 k-points): from 88 s (120 atoms, 9 steps) to 5.1 min (119 atoms, spin-polarised, 18 steps) on 16 vCPUs, summing to 21 min.", "r²SCAN single point, 11 runs: from 51 s (119 atoms, 4 k-points, spin-polarised) to 3.4 min (119 atoms, 16 k-points, spin-polarised) on 16 vCPUs (AMD EPYC), summing to 16 min.", "r²SCAN single point (30 atoms, 64 k-points): 37 s on 4 vCPUs (AMD EPYC).", "Together these used 10 vCPU-hours.", "Its runs, timed or not, include those on the perfect crystal, but not any shared ones behind its element's energy."]}}